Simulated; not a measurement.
{"material": "amorphous SiO₂/largely crystalline HfO₂ with an oxide layer of 50% C and 50% Sr", "family": "dipole layers between amorphous silica and largely crystalline hafnia", "design": {"dopant": "C", "codopant": "Sr", "share": 50}, "added_cations_1e14_per_cm2": {"C": 3.63, "Sr": 3.63}, "method": "Learned potentials made this structure. NEP89 quenched the two films, and PET-MAD relaxed them, and then, with every mass set to 25 u, melted the middle of the stack at 5000 K, held it at 3200 K for 4.5 ps, cooled it to 1400 K in 9 ps and then to 100 K, and relaxed it. r²SCAN at 500 eV (PAW, Γ point, dipole correction) then relaxed it for up to 12 steps, towards 0.12 eV/Å. Atoms tagged 0 stayed where the potentials put them, and those tagged 2 moved as one body. The undoped stacks' and crystalline oxides' values were calculated beforehand in the DFT code, with the same PAW files. A threshold shift is the vacuum step of a blank, which is the same stack with a layer of HfO₂, less this stack's. In trials with C alone, no chain of bonds joined the silica to the hafnia in 12 of 16 cells. The shift of such a cell is that of two separate faces with the oxide between them, and not of a bonded gate stack. About half of the carbon was free CO₂.", "check_against_measurements": "This method missed its check: for six elements, differences between mean shifts were 0.32 V off, where 0.25 was allowed and predicting no change gives 0.44. That supports a large change's direction, and not its size. The other quantities are unchecked. No measured shift was compared for C. Measured with Sr alone, in other stacks: the most negative of five caps of unknown dose (Kirsch et al., Applied Physics Letters, 2008), whose shifts were 0.25 to 0.6 V in size (Sivasubramani et al., VLSI Symposium 2007).", "limits": "There is no silicon channel, gate metal or fixed charge, and the layer was put at the interface by hand. The potentials have no explicit long-range electrostatics. PET-MAD's energies favour large dipoles more than r²SCAN's do, so it probably exaggerates differences between layers. The slab's free faces can set its gap. The melt's height is fixed by an assumed volume for each oxide, which the added thickness mostly repeats.", "note": "This is one small glass. Its step scatters from glass to glass by 0.6 to 1.2 V, depending on the layer, so only the mean of many is a prediction. A state's shares are as the DFT code divides it among the atoms, and another division would give other shares.", "zero_of_the_shifts": "The blank only adds HfO₂ to HfO₂, which should shift nothing, yet its vacuum step lies 0.26 ± 0.05 V from that of the stack with no layer, for an unknown cause. So the zero of these shifts is unsure by about that much, and those from the blank were mostly more negative than the measured ones.", "threshold_shift_of_all_cells_V": {"mean": -0.908, "standard_error": 0.102, "cells": 125, "mean_from_the_stack_with_no_layer": -0.639}, "r2SCAN": {"vacuum_step_hafnia_less_silica_eV": -1.331, "slab_gap_eV": 3.989, "highest_filled_state_shares": {"O": 0.96, "Si": 0.04, "Hf": 0.0, "C": 0.0, "Sr": 0.0}, "lowest_empty_state_shares": {"O": 0.4, "Si": 0.0, "Hf": 0.6, "C": 0.0, "Sr": 0.0}, "threshold_shift_V": -0.058, "largest_force_left_eV_per_angstrom": 1.085, "dopants": {"C": {"effective_coordination_number": 2.69, "oxygen_bond_angstrom": 1.256, "share_of_its_oxygens_on_Si": 0.0, "share_of_its_oxygens_on_Hf": 0.55}, "Sr": {"effective_coordination_number": 5.54, "oxygen_bond_angstrom": 2.523, "share_of_its_oxygens_on_Si": 0.42, "share_of_its_oxygens_on_Hf": 0.53}}, "Si_O_Si_bridges": 47, "oxygens_on_one_Si": 3, "O_O_bonds": 0}, "structure_from_the_learned_potentials": {"cell_angstrom": [10.5, 10.5, 30.0], "elements": "O O O Si O O Si Si O O O O O O Si O O Si Si O O O Si O O Si Si Si Si O O O Si Si O O O O O O O O O Si O Si O O O O O O Si Si Si O Si O Si O Si O O Si O Si Si O O O O O O O Hf O O O Hf O O O Hf O O O O Hf Hf Hf O Hf Hf Hf O Hf Hf O Hf O Hf Hf O O O Hf Hf O O O O O Hf O O O Hf O O O Hf Hf O Hf O Hf Hf O O O O O O O O O Hf O O O O O O O C C O O O C O O O Sr O O Sr O O O Sr O Sr C", "tags": "00101011101100111000011000001111010101111000110011001100011111110000110021212221121112122211212111211121221221111212221222212111111222112222121211111111111111111111", "positions_angstrom": [[1.993, 1.491, 9.063], [4.124, 2.274, 7.666], [0.648, 6.58, 12.328], [9.264, 4.665, 6.142], [8.871, 9.337, 10.495], [5.684, 2.677, 5.635], [4.63, 9.265, 9.59], [3.741, 3.81, 11.502], [7.776, 1.11, 10.369], [8.797, 4.752, 7.696], [7.571, 8.115, 12.39], [0.96, 5.71, 9.853], [2.145, 7.383, 8.126], [10.11, 0.345, 8.818], [6.495, 5.103, 10.906], [3.767, 10.224, 13.596], [3.506, 3.392, 9.986], [0.971, 0.713, 8.056], [4.201, 2.12, 6.06], [4.209, 0.537, 5.698], [8.827, 8.846, 6.151], [3.771, 2.596, 12.6], [8.603, 0.014, 9.42], [0.707, 1.694, 6.773], [6.186, 9.282, 6.131], [2.077, 8.446, 6.893], [9.853, 7.606, 6.461], [4.667, 9.713, 6.519], [5.109, 2.52, 13.63], [4.938, 8.183, 12.481], [6.371, 6.658, 10.729], [6.601, 4.476, 9.419], [0.854, 7.152, 9.091], [9.072, 3.731, 11.407], [7.365, 2.613, 7.765], [5.161, 4.576, 11.669], [4.688, 10.034, 8.107], [2.321, 8.514, 12.473], [7.853, 4.758, 11.746], [0.818, 8.248, 10.294], [3.026, 9.81, 16.834], [10.065, 7.369, 8.088], [2.804, 2.816, 5.487], [7.881, 3.848, 8.683], [3.814, 10.103, 10.835], [7.666, 1.393, 11.989], [1.689, 9.894, 7.498], [1.978, 3.761, 7.764], [0.078, 4.14, 11.789], [4.158, 7.781, 9.658], [3.549, 8.567, 6.218], [7.71, 10.076, 8.155], [3.73, 9.346, 12.274], [1.09, 5.325, 11.422], [2.926, 2.761, 8.633], [8.186, 3.61, 5.468], [1.425, 3.113, 6.379], [6.15, 9.28, 10.361], [8.7, 9.228, 12.096], [8.066, 0.051, 12.792], [6.222, 8.072, 11.436], [8.872, 2.421, 12.315], [6.306, 2.039, 12.604], [0.878, 8.123, 11.901], [9.304, 6.249, 5.725], [7.235, 2.443, 6.143], [7.643, 9.903, 6.544], [7.726, 0.898, 5.852], [8.969, 3.437, 9.824], [2.585, 4.887, 11.923], [0.268, 4.088, 5.808], [0.856, 7.983, 5.91], [8.386, 4.839, 24.479], [9.758, 8.555, 20.952], [1.842, 3.086, 24.103], [1.329, 5.387, 17.533], [8.384, 1.34, 24.474], [0.37, 10.088, 22.718], [9.756, 8.337, 23.004], [4.933, 1.29, 20.715], [9.331, 1.308, 21.024], [0.368, 3.089, 22.716], [1.215, 9.537, 20.403], [7.168, 8.77, 20.499], [7.077, 3.11, 19.389], [3.093, 10.094, 22.52], [4.386, 8.302, 20.888], [1.842, 10.088, 24.105], [1.842, 6.586, 24.099], [7.093, 6.587, 24.107], [10.436, 9.96, 19.015], [8.909, 3.066, 20.199], [4.508, 8.339, 23.001], [3.364, 6.528, 20.395], [3.136, 8.339, 24.471], [5.442, 9.885, 20.128], [8.713, 10.178, 20.05], [5.212, 4.272, 17.746], [7.089, 3.087, 24.104], [1.586, 7.501, 19.99], [7.284, 1.72, 17.715], [8.124, 6.919, 20.322], [0.694, 1.338, 24.531], [6.684, 6.419, 19.124], [3.137, 4.837, 24.469], [9.756, 1.338, 23.004], [0.483, 5.727, 19.335], [5.945, 8.341, 24.531], [5.618, 3.086, 22.713], [3.068, 2.836, 19.11], [4.762, 9.452, 18.186], [1.466, 1.076, 20.682], [1.92, 2.987, 20.664], [3.095, 6.589, 22.515], [2.468, 2.215, 16.098], [5.621, 6.589, 22.717], [4.504, 1.337, 23.004], [0.695, 4.84, 24.529], [8.381, 2.392, 16.015], [8.344, 10.088, 22.52], [7.092, 10.088, 24.103], [9.754, 4.838, 23.004], [8.387, 8.338, 24.477], [4.205, 3.026, 16.302], [0.696, 8.335, 24.53], [5.005, 3.14, 19.539], [5.399, 6.245, 17.617], [9.977, 0.901, 15.458], [1.876, 5.074, 20.683], [9.06, 1.707, 18.627], [5.029, 1.585, 14.947], [8.343, 6.588, 22.521], [0.371, 6.587, 22.709], [5.944, 4.837, 24.528], [7.017, 0.151, 18.987], [9.323, 5.047, 20.784], [4.507, 4.837, 22.999], [5.942, 1.337, 24.53], [3.09, 3.083, 22.516], [3.135, 1.339, 24.479], [4.53, 4.735, 20.778], [8.34, 3.091, 22.519], [0.288, 3.497, 19.449], [5.623, 10.089, 22.711], [3.485, 9.713, 17.988], [2.043, 5.601, 16.455], [2.806, 9.963, 19.066], [5.349, 7.206, 15.91], [9.442, 6.863, 18.9], [8.924, 6.842, 15.71], [8.473, 5.841, 16.147], [9.324, 7.817, 15.281], [7.931, 0.261, 16.231], [1.781, 0.871, 14.316], [10.221, 9.001, 12.642], [3.174, 4.946, 16.319], [0.96, 1.473, 17.88], [4.968, 3.934, 14.468], [1.703, 6.394, 15.566], [5.259, 1.837, 17.689], [5.344, 9.68, 15.509], [3.783, 6.714, 18.515], [3.908, 6.214, 14.205], [8.808, 1.17, 15.823]]}, "structure_after_r2SCAN": {"cell_angstrom": [10.5, 10.5, 30.0], "elements": "O O O Si O O Si Si O O O O O O Si O O Si Si O O O Si O O Si Si Si Si O O O Si Si O O O O O O O O O Si O Si O O O O O O Si Si Si O Si O Si O Si O O Si O Si Si O O O O O O O Hf O O O Hf O O O Hf O O O O Hf Hf Hf O Hf Hf Hf O Hf Hf O Hf O Hf Hf O O O Hf Hf O O O O O Hf O O O Hf O O O Hf Hf O Hf O Hf Hf O O O O O O O O O Hf O O O O O O O C C O O O C O O O Sr O O Sr O O O Sr O Sr C", "tags": "00101011101100111000011000001111010101111000110011001100011111110000110021212221121112122211212111211121221221111212221222212111111222112222121211111111111111111111", "positions_angstrom": [[1.993, 1.491, 9.063], [4.124, 2.274, 7.666], [1.164, 6.739, 12.313], [9.264, 4.665, 6.142], [8.769, 9.235, 10.443], [5.684, 2.677, 5.635], [4.689, 9.514, 9.622], [3.81, 3.771, 11.455], [7.926, 1.136, 10.338], [8.797, 4.752, 7.696], [7.101, 8.287, 12.38], [1.025, 5.735, 9.87], [2.145, 7.383, 8.126], [10.11, 0.345, 8.818], [6.494, 5.161, 10.844], [3.997, 10.384, 13.447], [3.598, 3.405, 9.921], [0.971, 0.713, 8.056], [4.201, 2.12, 6.06], [4.209, 0.537, 5.698], [8.827, 8.846, 6.151], [4.005, 2.538, 12.459], [8.624, -0.023, 9.415], [0.707, 1.694, 6.773], [6.186, 9.282, 6.131], [2.077, 8.446, 6.893], [9.853, 7.606, 6.461], [4.667, 9.713, 6.519], [5.273, 2.474, 13.55], [4.587, 8.167, 12.299], [6.627, 6.711, 10.612], [6.579, 4.455, 9.391], [0.854, 7.152, 9.091], [9.054, 3.826, 11.44], [7.365, 2.613, 7.765], [5.084, 4.803, 11.574], [4.688, 10.034, 8.107], [1.997, 9.202, 12.45], [7.727, 4.694, 11.792], [0.812, 8.293, 10.257], [3.277, 9.728, 16.304], [10.065, 7.369, 8.088], [2.804, 2.816, 5.487], [7.881, 3.848, 8.683], [3.623, 10.181, 10.679], [7.836, 1.402, 11.949], [1.689, 9.894, 7.498], [1.978, 3.761, 7.764], [-0.078, 4.504, 11.894], [4.649, 7.916, 9.827], [3.549, 8.567, 6.218], [7.71, 10.076, 8.155], [3.614, 9.546, 12.187], [1.177, 5.388, 11.455], [2.926, 2.761, 8.633], [8.186, 3.61, 5.468], [1.425, 3.113, 6.379], [6.102, 9.629, 10.484], [8.459, 9.096, 12.027], [8.168, 0.052, 12.768], [5.845, 8.075, 11.12], [9.025, 2.446, 12.26], [6.468, 2.036, 12.51], [0.819, 8.249, 11.876], [9.304, 6.249, 5.725], [7.235, 2.443, 6.143], [7.643, 9.903, 6.544], [7.726, 0.898, 5.852], [8.981, 3.541, 9.848], [2.543, 4.667, 11.922], [0.268, 4.088, 5.808], [0.856, 7.983, 5.91], [8.732, 5.515, 23.832], [10.116, 9.162, 20.313], [2.187, 3.763, 23.456], [1.556, 5.929, 16.957], [8.729, 2.016, 23.828], [0.716, 10.764, 22.071], [10.102, 9.013, 22.358], [5.081, 1.903, 20.246], [9.687, 2.011, 20.316], [0.714, 3.765, 22.069], [1.582, 10.265, 19.653], [7.42, 9.357, 19.781], [7.227, 3.686, 19.168], [3.439, 10.77, 21.873], [4.742, 8.961, 20.222], [2.188, 10.764, 23.459], [2.188, 7.262, 23.452], [7.439, 7.263, 23.46], [10.675, 10.762, 18.425], [9.143, 3.794, 19.609], [4.854, 9.015, 22.355], [3.717, 7.197, 19.74], [3.482, 9.016, 23.825], [5.65, 10.605, 19.306], [8.974, 10.752, 19.62], [5.867, 4.377, 17.108], [7.435, 3.763, 23.457], [1.967, 8.196, 19.226], [7.343, 2.484, 17.123], [8.43, 7.553, 19.704], [1.039, 2.014, 23.885], [7.045, 6.774, 18.623], [3.482, 5.513, 23.823], [10.102, 2.014, 22.357], [0.789, 6.443, 18.777], [6.291, 9.017, 23.885], [5.964, 3.762, 22.067], [3.369, 3.613, 18.388], [5.216, 9.76, 17.415], [1.89, 1.735, 19.952], [2.236, 3.699, 19.983], [3.441, 7.265, 21.869], [2.666, 2.21, 15.746], [5.966, 7.265, 22.07], [4.849, 2.013, 22.357], [1.041, 5.516, 23.882], [8.38, 2.671, 15.206], [8.69, 10.764, 21.874], [7.437, 10.764, 23.457], [10.1, 5.514, 22.358], [8.732, 9.014, 23.83], [4.288, 3.126, 16.134], [1.041, 9.011, 23.883], [5.285, 3.637, 19.2], [5.87, 6.387, 17.091], [10.125, 1.167, 15.217], [2.192, 5.786, 20.094], [9.144, 2.958, 17.779], [5.333, 1.63, 14.936], [8.689, 7.264, 21.874], [0.716, 7.263, 22.063], [6.29, 5.514, 23.882], [7.404, 0.992, 18.597], [9.668, 5.756, 20.175], [4.853, 5.513, 22.353], [6.288, 2.013, 23.883], [3.435, 3.759, 21.87], [3.481, 2.015, 23.833], [4.805, 5.39, 20.211], [8.686, 3.767, 21.873], [0.608, 4.191, 18.913], [5.968, 10.765, 22.064], [3.918, 9.958, 17.336], [2.416, 6.01, 15.983], [3.399, 10.494, 18.445], [5.947, 7.28, 15.385], [9.724, 7.522, 18.247], [8.705, 6.992, 15.653], [8.384, 5.966, 16.099], [9.015, 8.007, 15.198], [8.073, 0.67, 16.047], [1.937, 0.312, 14.594], [9.913, 8.625, 12.608], [3.348, 5.099, 15.9], [0.874, 2.375, 17.238], [5.132, 3.923, 14.287], [2.345, 6.897, 15.126], [5.344, 2.051, 17.642], [6.049, 9.689, 14.805], [4.207, 6.966, 17.871], [4.391, 6.189, 13.843], [8.912, 1.479, 15.415]]}, "run_times": ["melt and quench of 2 cells with the learned potential PET-MAD, 64 runs (164 atoms): 3,120 to 6,365 s each on 4 vCPUs (AMD EPYC, Intel Xeon).", "r²SCAN relaxation, 126 runs (164 atoms): 110 to 1,113 s each on 16 vCPUs (AMD EPYC, Intel Xeon).", "HSE06 single point, 4 runs (164 atoms): 417 to 576 s each on 16 vCPUs (AMD EPYC)."]}